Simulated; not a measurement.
{"formula": "HoCo2Si2", "space_group": "I4/mmm", "property": "surface energy and work function", "of": {"face": "(0 0 1)", "termination": "half a plane of Ho, with Si at 1.25 Å beneath it as cut"}, "method": {"name": "r²SCAN on a slab", "program": "our DFT code", "known_error": "In our r²SCAN tests, work functions were 0.2 eV too low on average and up to 0.7 (37 faces of 16 crystals), and five elements' mean surface energies within 21% of measurement; compounds' are untested."}, "notes": ["The slab has no spin, so any moment that Co would take up at the face is left out.", "The surface stress is rough: in our test on one face of a metal, it went from 0.8 to 1.9 N/m with the mesh and the thickness.", "The cut leaves half of one plane on each side, and a face that ends in a whole plane can have very different values.", "The cut breaks 27.2 Ho–Co (3.09 Å), 27.2 Ho–Si (2.99 Å) and 6.8 Si–Si (2.49 Å) bonds per nm², for the two new faces together.", "The slab is bare and stoichiometric. A learned potential (PET-OMat) chose its cut and starting positions, from which r²SCAN relaxed it. A reconstruction may have been missed, and no other thickness was tried.", "The remaining notes are on the crystal's structure and ground state.", "Ho is calculated as trivalent, with its 4f electrons held in the core, so their moment and levels are left out. Its PAW file is pslibrary's, regenerated with an added f projector that was set by agreement with VASP."], "structure": {"cell": {"a": 3.836, "c": 9.68}, "sites": [["Ho", "2a", 0, 0, 0], ["Co", "4d", 0, 0.5, 0.25], ["Si", "4e", 0, 0, 0.3713]], "relaxed_in": "r²SCAN", "starting_structure": "a calculated one from the Materials Project", "slab": {"atoms": 30, "thickness_A": 14.5, "surface_cell": {"a": 3.84, "b": 7.67, "gamma": 90.0}}}, "values": {"surface_energy_J_per_m2": 2.0, "work_function_eV": 2.8, "tensile_surface_stress_averaged_over_directions_N_per_m": 0.9, "outer_atoms_move_out_from_slab_middle_A": {"Ho": -0.37}}, "ground_state": {"method": "r²SCAN", "program": "our DFT code", "energy_above_hull_meV_per_atom": 0, "magnetic_order_without_4f_moments": "none"}, "notes_on_the_results": {"notes": ["Another cut of this face gives 1.88 J/m², as the mean of its two sides."]}, "run_times": {"this_property": ["The learned potential PET-OMat, first guess at the structure, which DFT may not use (5 atoms): 8 s on 4 vCPUs (AMD EPYC).", "The learned potential PET-OMat, screening and relaxations of candidate slabs, 3 runs (at most 112 atoms): from 41 s (1 face) to 90 s (13 faces) on 16 vCPUs, summing to 3.1 min.", "Our DFT code, r²SCAN relaxation in a fixed cell, 3 runs (cell with vacuum, 5 steps): from 36 s (15 atoms, 100 k-points) to 4.9 min (30 atoms, 50 k-points) on 4 vCPUs, summing to 6.8 min.", "Our DFT code, r²SCAN relaxation in a fixed cell, 2 runs (cell with vacuum, 5 steps): 38 s (20 atoms, 100 k-points) and 67 s (40 atoms, 40 k-points) on 16 vCPUs (AMD EPYC).", "Our DFT code, r²SCAN single point, 4 runs: from 26 s (5 atoms, 3,150 k-points) to 57 s (5 atoms, 4,275 k-points) on 4 vCPUs, summing to 2.6 min.", "Our DFT code, r²SCAN single point, 6 runs: from 23 s (10 atoms, 1,680 k-points) to 99 s (40 atoms, 90 k-points, cell with vacuum) on 16 vCPUs (AMD EPYC), summing to 5.3 min.", "Together these used 3.3 vCPU-hours.", "These runs were for 5 cuts of its faces together."]}}